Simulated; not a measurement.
{"formula": "ZrW2O8", "space_group": "P2_13", "property": "a calculation that gave no result", "of": "the gap's shift by zero-point motion and by warming, and its slope", "method": {"name": "the gap with temperature, starting from the crystal as relaxed in r²SCAN", "program": "ABINIT 10.8.3", "settings": {"functional": "PBEsol"}, "in_general": "Second-order perturbation theory (Allen, Heine and Cardona, non-adiabatic) shifts the ground state's band edges by PBEsol's or r²SCAN's harmonic phonons, corrected for long polar waves. Thermal expansion comes from a learned potential, which relaxes the crystal itself, and its effect from the ground state's method. Anharmonicity, spin–orbit coupling and excitons are omitted. PBE's zero-point shifts mostly lie within 25% of measured ones (Miglio and others, 2020), and slopes are usually too gentle. A run that names no functional takes r²SCAN where the tool allows that for the crystal, and otherwise PBEsol. In our tests on 15 crystals, r²SCAN's zero-point shifts were 40% over measured ones at the median. PBEsol's shifts are ABINIT's or Quantum ESPRESSO 7.5's, with our own pseudopotentials. r²SCAN's are VASP's, from displaced supercells. Our scripts join the sums and work out α, the expansion, supercells' force constants and, outside ABINIT, the longest waves."}, "notes": ["Its times may leave out other runs that it had begun."], "structure": {"cell": {"a": 9.21}, "sites": [["Zr", "4a", 0.2516, 0.2516, 0.2516], ["W", "4a", 0.5914, 0.5914, 0.5914], ["W", "4a", 0.8497, 0.8497, 0.8497], ["O", "4a", 0.484, 0.484, 0.484], ["O", "4a", 0.7409, 0.7409, 0.7409], ["O", "12b", 0.036, 0.8064, 0.8166], ["O", "12b", 0.0442, 0.3036, 0.188]], "relaxed_in": "r²SCAN", "starting_structure": "a measured one from the Crystallography Open Database"}, "notes_on_the_results": {"notes": ["It was stopped before it finished."]}, "run_times": {"this_calculation": ["ABINIT, PBEsol DFPT Allen–Heine–Cardona gap renormalisation with its ground state and phonons, unfinished (44 atoms, 2×2×2 k-mesh, 2×2×2 q-mesh): 20 h on 60 vCPUs (Intel Xeon)."]}}